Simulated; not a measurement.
{"step": "CH2CCCCH* → CH2CCC* + CH*", "face": "CoSi₂(110)", "about": "Part of a network of reactions for the thermal atomic layer deposition of CoSi2 on itself. The slab was cut from the crystal at rev-vdW-DF2's lattice (a = 5.349 Å), and is 7.6 Å thick, with its lowest 60% of atoms held and Co and Si outermost. In rev-vdW-DF2 its surface energy is 16% above that of the lowest face that was tried, (111), at chemical potentials midway between those of the film's equilibria with its two neighbouring solids. In rev-vdW-DF2's tests of this slab with Cl, CO and an adatom, a finer k-mesh than the energies' moved an energy of adsorption by up to 0.03 eV (1.8%), a wider cell (where the site was the same) by 0.02 eV (1.3%), and more held layers by 0.03 eV (1.8%), where the percentages are of those energies' mean size.", "method": "Plane-wave PAW DFT in our DFT code. rev-vdW-DF2 made the structures and vibrations, from starts that learned potentials proposed, and r²SCAN+rVV10, optB88-vdW and RPBE are single points on those structures. optB88-vdW is close kin to rev-vdW-DF2, so their agreement shows little, and RPBE has no dispersion, so it binds large fragments too weakly. A star marks what is adsorbed. Each fragment is alone in its cell on a clean face, where a film that grows is crowded and rough. Energies are electronic, with no zero-point energy unless they say so. The slab is Co30Si60, with its lowest 54 atoms held, in a cell of 1.21 nm² by 22.5 Å, with a dipole correction. Its k-mesh is 2×2 shifted for structures and 3×3 shifted for energies, which are extrapolated from a Gaussian smearing of 0.2 eV. Each energy had a search for lower electronic states. rev-vdW-DF2's also tested for a magnet, and the other methods have spin only where it found one. Wavenumbers are with the slab held still, so by the reduced mass the stretch of a bond to one of its atoms is too low, by up to about half where that atom is much the lighter. Reactants and products are each at their lowest found, and apart, from runs that aren't among those timed here. Atoms count as bonded within 1.22 times the sum of their covalent radii plus 0.1 Å, and hollows of different stacking aren't told apart.", "search": "The learned potential PET-MAD began 18 scans and 40 guesses with the bonds half made, and refined the lowest, which it also tried at 24 other places. Another learned potential climbed from 32 copies of the lowest tops. DFT tried 2 of the lowest paths, and a lower one may exist. Moves between sites and conformers are taken to be faster than the step. One calculator jumped between all these structures, which is the likely cause of any warning on its trajectory's energy.", "known_errors": ["Against 15 barriers of small molecules on Ru, Rh, Ir and NiAl, derived from measurements (three are those of functionals that match molecular beams, one of them RPBE), the mean absolute error was 0.41 eV (46% of the mean size) in rev-vdW-DF2, 0.50 (55%) in r²SCAN+rVV10, 0.35 (39%) in optB88-vdW and 0.16 (18%) in RPBE. On average rev-vdW-DF2 put the 7 from the gas 0.56 eV (77%) too low, the 5 splittings on the surface 0.29 eV (31%) too low and the 3 recombinations 0.28 eV (22%) too high. In rev-vdW-DF2, 29 differences between them of over 0.2 eV (0.87 on average) were 58% off, and 86% had the right sign. So rev-vdW-DF2 missed our pass mark (0.2 eV and 25%, with differences under 50% off and 85% right in sign). RPBE met it. Trends between faces are barely tested. No measured case had a halogen, a precursor or a large ligand, or was on Mo or a silicide.", "A random 162 steps were searched again on PET-MAD alone, about three times as hard and from another seed. In rev-vdW-DF2 its top was over 0.1 eV lower (about 14% of a typical barrier) in 24, and that much higher in 11. Only 10 of the lower ones were converged saddles that lead to the products, and those were at most 0.5 eV lower.", "As a test of the program alone, VASP made r²SCAN+rVV10 single points on the same structures for 1099 steps of smaller fragments without spin. Its barriers differed from our DFT code's by a mean 0.004 eV (0.6% of their mean size), and by at most 0.03."], "outcome": "The top is a saddle that was converged on DFT's forces, with a negative curvature along its mode. DFT relaxations from its two sides gave the structures before and after it. Those could stop at 0.05 eV/Å, so either may be a shelf and no true minimum.", "top_above_the_reactants_eV": {"rev-vdW-DF2": 1.3, "r²SCAN+rVV10": 1.39, "optB88-vdW": 1.17, "RPBE": 1.16, "range": "0.23 eV, 18% of their mean size (0.22 eV without RPBE)"}, "reaction_energy_eV": {"rev-vdW-DF2": 0.23, "r²SCAN+rVV10": 0.05, "optB88-vdW": 0.2, "RPBE": 0.09, "range": "0.18 eV, 126% of their mean size (0.18 eV without RPBE)", "signs": "agree"}, "rates": {"about": "By transition-state theory, at kT/h over the highest in free energy of the top and the two sides, with no tunnelling, diffusion or count of equivalent paths. Where two fragments meet, a constant is per site, and is to be multiplied by both coverages. The adsorbate's atoms vibrate harmonically on a rigid slab, with imaginary modes and those under 50 cm⁻¹ raised to that, which understates the entropy of what is loosely bound.", "°C": [200, 300, 400], "forward": {"rev-vdW-DF2_zero_point_change_to_the_top_eV": -0.09, "rev-vdW-DF2_prefactor_over_the_top_at_300_°C_per_s": "1.9e+13", "log10_rate_constant_per_s": {"rev-vdW-DF2": [0.3, 2.6, 4.3], "r²SCAN+rVV10": [-0.7, 1.8, 3.6], "optB88-vdW": [1.7, 3.8, 5.3], "RPBE": [1.7, 3.8, 5.3], "range": [2.4, 2.0, 1.7], "range_without_RPBE": [2.4, 2.0, 1.7]}}, "backward": {"rev-vdW-DF2_zero_point_change_to_the_top_eV": -0.04, "rev-vdW-DF2_prefactor_over_the_top_at_300_°C_per_s": "7.3e+12", "log10_rate_constant_per_s": {"rev-vdW-DF2": [1.9, 3.8, 5.2], "r²SCAN+rVV10": [-1.1, 1.4, 3.1], "optB88-vdW": [2.9, 4.7, 5.9], "RPBE": [1.8, 3.8, 5.2], "range": [4.0, 3.3, 2.8], "range_without_RPBE": [4.0, 3.3, 2.8]}}}, "in_rev-vdW-DF2": {"apart": {"CH2CCCCH*": "C to 1 Co and 1 Si (×3); C to 1 Si; C to 1 Co", "CH*": "C to 2 Co and 2 Si", "CH2CCC*": "C to 1 Co and 1 Si (×2); C to 1 Co"}, "along_the_path": {"before": {"eV_against_the_top_on_the_structures_mesh": -0.88, "parting_C1–C3_Å": 1.51, "bonded": "C to 2 Si; C to 1 Co and 1 Si (×2); C to 1 Si; C to 1 Co"}, "top": {"eV_against_the_top_on_the_structures_mesh": 0.0, "parting_C1–C3_Å": 2.39, "bonded": "C to 2 Si; C to 1 Co and 2 Si; C to 1 Si; C to 1 Co and 1 Si; C to 1 Co"}, "after": {"eV_against_the_top_on_the_structures_mesh": -0.21, "parting_C1–C3_Å": 3.08, "bonded": "C to 2 Si; C to 1 Co and 1 Si (×2); C to 1 Co"}}, "at_the_top": {"bonds_to_the_slab_Å": {"C1–Si(s)": [1.82, 1.83], "C3–Co(s)": [1.85], "C3–Si(s)": [2.15, 2.25], "C4–Si(s)": [1.98], "C5–Si(s)": [1.87], "C5–Co(s)": [2.24], "C6–Co(s)": [2.17]}, "own_bonds_Å": {"C1–H2": 1.09, "C3–C4": 1.33, "C4–C5": 1.43, "C5–C6": 1.4, "C6–H7": 1.09, "C6–H8": 1.09}, "bader_charge_e": -3.25, "bader_charges_e": {"C1": -1.52, "H2": 0.07, "C3": -0.54, "C4": -0.56, "C5": -0.68, "C6": -0.12, "H7": 0.05, "H8": 0.04}, "work_function_eV": {"clean": 5.09, "with_it": 4.86}, "d_band_centre_of_the_bonded_atoms_when_clean_eV": -1.17, "largest_move_of_a_slab_atom_Å": 0.41, "wavenumbers_cm-1": "193i 182 214 231 319 361 379 448 515 571 591 612 650 661 851 860 871 1084 1302 1440 1568 3021 3079 3101", "structure_Å": "C1 0.00 0.00 1.26; H2 0.03 -0.06 2.35; C3 0.50 2.33 1.06; C4 -0.67 2.90 1.27; C5 -2.08 2.68 1.38; C6 -2.78 1.76 2.16; H7 -3.83 1.94 2.43; H8 -2.24 1.10 2.83; Si(s) -1.31 -0.30 0.02; Si(s) 1.25 0.57 0.06; Co(s) 1.96 2.80 0.03; Si(s) 0.03 4.26 0.01; Co(s) -3.13 1.17 0.10; Si(s) -2.83 3.57 -0.09"}}, "doubts": ["Some of these results are doubtful; see the notes after them."], "notes_on_the_results": {"doubts": ["The top moves distant atoms of the slab by up to 0.41 Å, so its energy may include a change of the face itself."]}, "run_times": ["a search for a fragment's poses with the learned potential PET-MAD (98 atoms): 882 s on 16 vCPUs (Intel Xeon).", "a search for a step's saddles with the learned potential PET-MAD (98 atoms): 1,146 s on 16 vCPUs (Intel Xeon).", "rev-vdW-DF2 search for a saddle and its ends in our DFT code, with the learned potential PET-MAD choosing the steps, 2 runs (98 atoms): 257 to 521 s each on 16 vCPUs (AMD EPYC, Intel Xeon).", "rev-vdW-DF2 relaxation of a slab in our DFT code (90 atoms): 25 s on 16 vCPUs (AMD EPYC).", "rev-vdW-DF2 single point on a slab in our DFT code, with a search for lower electronic states, 3 runs (90 to 98 atoms): 28 to 221 s each on 16 vCPUs (AMD EPYC).", "r²SCAN+rVV10 single point on a slab in our DFT code, with a search for lower electronic states, 2 runs (90 to 98 atoms): 111 to 234 s each on 16 vCPUs (AMD EPYC, Intel Xeon).", "optB88-vdW single point on a slab in our DFT code, with a search for lower electronic states, 2 runs (90 to 98 atoms): 46 to 62 s each on 16 vCPUs (AMD EPYC, Intel Xeon).", "RPBE single point on a slab in our DFT code, with a search for lower electronic states, 2 runs (90 to 98 atoms): 50 to 105 s each on 16 vCPUs (Intel Xeon).", "searches for saddles and their ends with a learned potential, and not DFT (98 atoms): 23 s on one shared H100.", "rev-vdW-DF2 force constants of an adsorbate by finite differences in our DFT code, 2 runs (98 atoms): 303 to 617 s each on 16 vCPUs (Intel Xeon)."]}